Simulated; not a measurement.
{"material": "Al0.75Sc0.25N with B on 8.33% of the cation sites, as a (0001) film at -2% biaxial strain", "series": ["Wurtzites with 4 B on cation sites, in a cell of 48 formula units, as a film at -2% strain: the host changes", "Al0.75Sc0.25N with 4 B on cation sites, in a cell of 48 formula units, as a film: the strain changes", "Al0.75Sc0.25N with 4 X on cation sites, in a cell of 48 formula units, as a film at -2% strain: the element X changes", "Al0.75Sc0.25N with n B on cation sites, in a cell of 48 formula units, as a film at -2% strain: the number n changes"], "method": "Plane-wave PAW DFT in our DFT code, with static nuclei, in a neutral periodic cell of 48 formula units, Al32Sc12B4N48. Structures were searched with the learned potential PET-MAD, which also proposed the steps, and relaxed on r²SCAN+rVV10's forces at the k-point (¼, ¼, ¼). Values in r²SCAN, PBEsol and LDA are each relaxed again in that functional, on its own lattice, and HSE06's are single points on the r²SCAN+rVV10 structures. Energies, gaps and charges are taken on four k-points that include Γ, after a search for lower electronic states, which also tries spin in the main method, and in the others if the gap is narrow. A gap is between the last filled and the first empty level there, a defect's included. The smooth cutoff is centred at 570 eV, or 510 eV in HSE06. The film is a bulk cell with no surfaces, whose plane is held at this strain from the same composition's stress-free wurtzite phase (positive is tensile). Its height is free. The cations are in one fixed quasi-random arrangement. Coordinations are Hoppe's effective ones, with their weighted bond lengths. The dopants' and vacancies' sites aren't searched again in the reversed state, so it can differ in energy. Uniform reversal is a climbing elastic band on which the columns of atoms along c are held in step. The atoms are otherwise free. A barrier is its top over the starting state. That top wasn't tested for a second unstable direction, so a lower way may lie beside it. The polarisation is half the charge that a reversal moves along c, by Berry phases. Those phases, and the images' and the reversed state's energies, are at (¼, ¼, ¼). The steepest slope is the field along c at which the band's own path would run downhill throughout. Nothing is relaxed in a field, so it only estimates the intrinsic coercive field. Real films switch by nuclei and moving walls, at lower fields. The free path holds no atoms, and its barrier depends on the cell's size. It was searched with PET-MAD, on which its way between the saddles rests. The other methods have only the saddle that is highest in the main one.", "known_errors": ["The checks against measurements give mean differences, for r²SCAN+rVV10 unless another method is named. Our marks were set beforehand. A value's is in brackets, and changes between compositions or stresses have to be within 50% of their size, with 80% going the right way.", "The polarisation, against the remanent one of AlScN, AlBN, AlYN, AlGdN, GaScN and ZnMgO films: 7% off on 15 values (mark 10%); the changes are 37% off; 6 of 6 go the right way. This met our marks.", "The steepest slope of a uniform reversal's energy against its polarisation, in stress-free cells, against alloy films' coercive fields: 4.0 times as large on 9 values (mark 50%). This missed our marks. In clamped AlScN it's 6 times. Films switch by nuclei and moving walls.", "That slope's relative changes, against those of coercive fields: the changes are 39% off; 12 of 14 go the right way. This met our marks.", "Barriers have no measured values. Other dopants weren't checked, nor the effects of vacancies.", "VASP's r²SCAN+rVV10 differs by 1% on 6 barriers (of 228 meV per formula unit on average).", "In undoped crystals, on 24 barriers (of 409 meV per formula unit on average), the differences from the RPA are 3% for r²SCAN+rVV10, 4% for r²SCAN, 8% for PBEsol, 4% for LDA and 2% for HSE06.", "The free path is searched twice, the second time harder, and the lower sound one is kept. ", "Our DFT code warns that the Berry phases' mesh is coarse, but 2×2×4 k-points changed 7 polarisations by 0.2% at most.", "Another quasi-random arrangement of the dopants changed 12 uniform barriers by 4% on average, and 19 meV per formula unit at most."], "starting_state": {"r²SCAN+rVV10": {"a_A": 3.142, "c_A": 5.051, "c_over_a": 1.608, "mean_u": 0.3772, "least_and_most_buckling_of_a_column_A": [0.39, 0.93], "volume_per_cation_site_A3": 21.59, "by_element": {"Al": {"coordination": 4.0, "bond_A": 1.883, "bader_charge_e": 2.5}, "B": {"coordination": 2.9, "bond_A": 1.503, "bader_charge_e": 2.26}, "Sc": {"coordination": 3.9, "bond_A": 2.055, "bader_charge_e": 1.87}, "N": {"coordination": 3.2, "bond_A": 1.822, "bader_charge_e": -2.32}}, "mean_stress_in_the_plane_GPa": -6.9}, "gap_eV": {"r²SCAN+rVV10": 2.75, "HSE06": 3.56}}, "uniform_reversal": {"by the layered hexagonal structure": {"motion": "Each buckled layer flattens, and buckles the other way.", "barrier_meV_per_formula_unit": {"r²SCAN+rVV10": 298.5, "r²SCAN": 304.6, "PBEsol": 260.5, "LDA": 261.7, "HSE06": 296.2}, "polarisation_uC_per_cm2": {"r²SCAN+rVV10": 129.8, "r²SCAN": 129.7, "PBEsol": 130.2, "LDA": 131.8}, "steepest_slope_as_a_field_there_and_back_MV_per_cm": {"r²SCAN+rVV10": [28.9, 26.2], "r²SCAN": [29.1, 26.4], "PBEsol": [26.0, 27.0], "LDA": [26.8, 28.0]}, "reversed_state's_energy_meV_per_formula_unit": {"r²SCAN+rVV10": -0.6, "r²SCAN": 2.2, "PBEsol": -11.8, "LDA": -16.3}, "r²SCAN+rVV10": {"anions'_mean_travel_against_the_cations_A": 1.185, "effective_charge_of_an_anion_over_that_travel_e": -2.95, "images": {"charge_switched_uC_per_cm2": [0.0, 2.6, 6.3, 17.9, 42.5, 72.7, 100.8, 127.9, 171.5, 209.6, 237.1, 252.8, 259.7], "energy_meV_per_formula_unit": [0.0, 5.7, 7.0, 32.1, 117.6, 221.0, 280.3, 298.1, 257.4, 156.6, 61.9, 13.5, -0.6], "largest_force_left_eV_per_A": 0.06}}, "top": {"r²SCAN+rVV10": {"a_A": 3.142, "c_A": 4.689, "c_over_a": 1.492, "mean_u": 0.4924, "least_and_most_buckling_of_a_column_A": [0.0, 0.29], "volume_per_cation_site_A3": 20.04, "by_element": {"Al": {"coordination": 3.4, "bond_A": 1.823, "bader_charge_e": 2.51}, "B": {"coordination": 2.9, "bond_A": 1.484, "bader_charge_e": 2.28}, "Sc": {"coordination": 4.0, "bond_A": 2.031, "bader_charge_e": 1.86}, "N": {"coordination": 2.9, "bond_A": 1.779, "bader_charge_e": -2.33}}, "mean_stress_in_the_plane_GPa": -26.2}, "gap_eV": {"r²SCAN+rVV10": 2.39, "HSE06": 3.2}}}}, "lowest_free_path_found": {"search": "PET-MAD relaxed 10 paths, towards 1 reversed state. The one that was kept, by its r²SCAN+rVV10 top, began as the route by the layered hexagonal structure, taken by single columns. It has 18 high summits in PET-MAD, of which r²SCAN+rVV10 refined 1.", "barrier_meV_per_formula_unit": {"r²SCAN+rVV10": 57.0, "r²SCAN": 56.3, "PBEsol": 48.8, "LDA": 48.4, "HSE06": 51.4}, "PET-MAD": {"deepest_well_on_the_way_under_both_polar_states_meV_per_formula_unit": 6}, "r²SCAN+rVV10": {"barrier_eV_per_cell": 2.74, "barrier_over_the_lowest_uniform_one": 0.19, "columns_at_the_top": {"under a fifth of the way": 7, "on their way": 2, "over four fifths of the way": 15}}, "top": {"r²SCAN+rVV10": {"a_A": 3.142, "c_A": 5.087, "c_over_a": 1.619, "mean_u": 0.5439, "least_and_most_buckling_of_a_column_A": [-0.78, 0.7], "volume_per_cation_site_A3": 21.74, "by_element": {"Al": {"coordination": 3.9, "bond_A": 1.878, "bader_charge_e": 2.5}, "B": {"coordination": 3.7, "bond_A": 1.607, "bader_charge_e": 2.22}, "Sc": {"coordination": 3.9, "bond_A": 2.067, "bader_charge_e": 1.88}, "N": {"coordination": 3.4, "bond_A": 1.85, "bader_charge_e": -2.32}}, "mean_stress_in_the_plane_GPa": -5.5}, "gap_eV": {"r²SCAN+rVV10": 3.32, "HSE06": 4.17}}}, "changes": {"from": "Al0.75Sc0.25N with B on 8.33% of the cation sites, as a (0001) film at 0% biaxial strain", "the barrier to uniform reversal by the layered hexagonal structure, in meV per formula unit": {"r²SCAN+rVV10": 92.5, "PBEsol": 87.9, "LDA": 93.0, "HSE06": 89.8, "methods_agree_on_the_sign": "yes among these, but there is no value in r²SCAN", "note": "The other case's record lists a doubt on this."}, "the barrier on the lowest free path found, in meV per formula unit": {"r²SCAN+rVV10": 1.2, "r²SCAN": 0.1, "PBEsol": -1.2, "LDA": -0.3, "HSE06": -2.6, "methods_agree_on_the_sign": "too close to tell"}, "the polarisation that reverses by the layered hexagonal structure, in μC/cm²": {"r²SCAN+rVV10": 7.6, "r²SCAN": 7.3, "PBEsol": 9.2, "LDA": 9.7, "methods_agree_on_the_sign": "yes"}}, "r²SCAN+rVV10_structure_at_the_top_by_the_layered_hexagonal_structure": {"cell_A": [[9.425, 0.0, 0.0], [0.0, 10.883, 0.0], [0.0, 0.0, 9.378]], "fractional_positions": {"Al": "0.9985 0.0062 0.9734; 0.1552 0.2562 0.9925; 0.9955 0.1649 0.2135; 0.1541 0.4273 0.2158; 0.9991 0.0056 0.4688; 0.1549 0.2521 0.4418; 0.9878 0.1818 0.7243; 0.9854 0.4900 0.9384; 0.1645 0.9212 0.2256; 0.9932 0.4945 0.4931; 0.1557 0.7507 0.4695; 0.9926 0.6591 0.7149; 0.1624 0.9219 0.7231; 0.3320 0.1711 0.2171; 0.5039 0.4083 0.2378; 0.5070 0.2487 0.4832; 0.3284 0.4920 0.9806; 0.5024 0.7257 0.9553; 0.5047 0.9181 0.2237; 0.5020 0.7423 0.4858; 0.5109 0.9063 0.7193; 0.8278 0.2623 0.9933; 0.6674 0.1584 0.2106; 0.6747 0.9991 0.4797; 0.8303 0.2512 0.4418; 0.6785 0.1718 0.7313; 0.8297 0.7351 0.9466; 0.8454 0.9092 0.2328; 0.6807 0.4964 0.4673; 0.8376 0.7491 0.4874; 0.6825 0.6548 0.7046; 0.8441 0.9198 0.7093", "B": "0.1432 0.4056 0.7168; 0.0051 0.6779 0.2435; 0.8416 0.4092 0.7120; 0.6688 0.5042 0.9764", "Sc": "0.1337 0.7424 0.9892; 0.3417 0.9971 0.9673; 0.5062 0.2645 0.9685; 0.3388 0.0009 0.4773; 0.3189 0.1808 0.7227; 0.5120 0.4305 0.7136; 0.3244 0.6627 0.2231; 0.3193 0.4867 0.4666; 0.3140 0.6593 0.7261; 0.6813 0.9864 0.9642; 0.8456 0.4358 0.2189; 0.6755 0.6716 0.2292", "N": "0.0001 0.0035 0.2179; 0.1609 0.2482 0.2145; 0.9935 0.1683 0.4653; 0.1381 0.4121 0.4243; 0.0020 0.0150 0.7213; 0.1402 0.2763 0.7189; 0.9900 0.1740 0.9701; 0.1511 0.4204 0.9993; 0.0180 0.5499 0.2084; 0.1381 0.7558 0.2374; 0.9980 0.6587 0.4903; 0.1562 0.9163 0.4667; 0.9956 0.4712 0.7117; 0.1467 0.7605 0.7168; 0.9788 0.6466 0.9060; 0.1592 0.9223 0.9788; 0.3383 0.0030 0.2223; 0.5032 0.2445 0.2153; 0.3289 0.1870 0.4739; 0.5140 0.4128 0.4833; 0.3384 0.9913 0.7189; 0.5132 0.2517 0.7274; 0.3196 0.1803 0.9624; 0.5233 0.4489 0.9601; 0.3372 0.4791 0.2208; 0.4954 0.7589 0.2183; 0.3274 0.6724 0.4732; 0.5188 0.9066 0.4901; 0.2822 0.4719 0.7185; 0.5125 0.7313 0.7193; 0.3264 0.6579 0.9716; 0.5096 0.8888 0.9495; 0.6751 0.9915 0.2193; 0.8304 0.2453 0.2120; 0.6689 0.1635 0.4677; 0.8412 0.4132 0.4371; 0.6772 0.0031 0.7216; 0.8296 0.2757 0.7199; 0.6779 0.1667 0.9701; 0.8042 0.4299 0.9791; 0.6551 0.4972 0.2441; 0.8708 0.7449 0.2306; 0.6709 0.6655 0.4679; 0.8394 0.9163 0.4699; 0.7217 0.4924 0.6847; 0.8298 0.7560 0.7037; 0.6717 0.6407 0.9665; 0.8584 0.8948 0.9695"}}, "run_times": ["one route's r²SCAN+rVV10 relaxations and elastic bands in our DFT code, with starts and steps from PET-MAD (96 atoms): 2,177 s on 8 vCPUs (Intel Xeon).", "a search for paths with PET-MAD, and its r²SCAN+rVV10 saddles in our DFT code, 2 runs (96 atoms): 3,287 to 5,159 s each on 16 vCPUs (AMD EPYC, Intel Xeon).", "r²SCAN+rVV10 single points in our DFT code, with a search for lower electronic states and Bader charges (96 atoms): 1,086 s on 8 vCPUs (Intel Xeon).", "the phases, bands and saddle relaxed again in r²SCAN, in our DFT code, with steps from PET-MAD (96 atoms): 515 s on 8 vCPUs (Intel Xeon).", "r²SCAN single points in our DFT code, with a search for lower electronic states (96 atoms): 340 s on 8 vCPUs (Intel Xeon).", "the phases, bands and saddle relaxed again in PBEsol, in our DFT code, with steps from PET-MAD (96 atoms): 1,341 s on 8 vCPUs (Intel Xeon).", "PBEsol single points in our DFT code, with a search for lower electronic states (96 atoms): 76 s on 8 vCPUs (Intel Xeon).", "the phases, bands and saddle relaxed again in LDA, in our DFT code, with steps from PET-MAD (96 atoms): 470 s on 8 vCPUs (Intel Xeon).", "LDA single points in our DFT code, with a search for lower electronic states (96 atoms): 76 s on 8 vCPUs (AMD EPYC).", "HSE06 single points in our DFT code, with a search for lower electronic states (96 atoms): 25 s on one H100.", "r²SCAN+rVV10 single points in our DFT code, with a search for lower electronic states and Berry phases (96 atoms): 532 s on 8 vCPUs (Intel Xeon).", "r²SCAN single points in our DFT code, with a search for lower electronic states and Berry phases (96 atoms): 674 s on 8 vCPUs (Intel Xeon).", "PBEsol single points in our DFT code, with a search for lower electronic states and Berry phases (96 atoms): 376 s on 8 vCPUs (Intel Xeon).", "LDA single points in our DFT code, with a search for lower electronic states and Berry phases (96 atoms): 77 s on 8 vCPUs (AMD EPYC 9755)."]}